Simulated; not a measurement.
{"formula": "CeBC", "space_group": "P2_12_12_1", "property": "relaxed structure and formation energy", "method": {"name": "r²SCAN", "program": "dft", "known_error": "On alloys and other crystals with few anions or none in our tests, it missed measured formation enthalpies by 0.05 eV per atom and volumes by 1.5% on average. Its competing phases and elements may have used any of our builds. Put on one zero, their energies agreed within 0.13 meV per atom in nine of ten, but about one magnetic run in fifty ended in another state."}, "notes": ["A learned potential took the relaxation's first steps, and DFT finished it. No distortion of lower symmetry was looked for, except any that an order of spins or orbitals brings, so the crystal may be unstable against one.", "The hull is built from a list of measured and predicted phases of these elements, in the same method. Most of those were relaxed by a learned potential and then loosely by DFT, which in a few left the potential's cell as it was.", "The states at the Fermi level are averaged over about 0.1 eV.", "A label such as Ce1 counts that element's sites, in the structure's order.", "The formation energy is relative to fcc Ce, α-rhombohedral B and graphite.", "r²SCAN leaves the 4f electron of trivalent Ce at the Fermi level, which can make an insulator a metal. A partly filled 4f shell has several states in r²SCAN, and a calculation can end in one that is up to 0.1 eV per atom above the lowest.", "r²SCAN can give a metal moments that are too large, or that the real one lacks, and can choose the wrong order.", "The moment on Ce is the spin alone, without the orbital moment, which opposes the spin and is usually larger."], "values": {"formation_energy_eV_per_atom": -0.492, "energy_above_hull_meV_per_atom": 57, "cohesive_energy_eV_per_atom": 6.42, "band_gap_eV": 0.0, "states_at_fermi_level_per_eV_per_atom": 0.61, "unenhanced_sommerfeld_coefficient_mJ_per_K2_per_mol_of_atoms": 1.44, "density_g_per_cm3": 6.29, "volume_Å3_per_atom": 14.33, "magnetic_order": "antiferromagnetic", "kind_of_order_is_decided_in_this_method": true, "net_moment_μB_per_formula_unit": 0.0, "dimensions_of_bonding": 3, "is_polar": false, "nearest_neighbours_Å": {"B–C": 1.47, "Ce–C": 2.48}, "neighbours": {"Ce1": "4 C at 2.68 to 2.75 Å, 6 B at 2.71 to 2.84 Å and 8 Ce at 3.56 to 3.81 Å [1 more B at 3.18 Å]", "Ce2": "5 C at 2.60 to 2.92 Å, 6 B at 2.70 to 2.98 Å and 8 Ce at 3.50 to 3.82 Å [1 more C at 3.48 Å]", "Ce3": "6 C at 2.57 to 3.00 Å, 5 B at 2.67 to 2.99 Å and 8 Ce at 3.44 to 3.90 Å [1 more B at 3.49 Å]", "Ce4": "5 C at 2.48 to 2.88 Å, 5 B at 2.91 to 2.96 Å and 8 Ce at 3.55 to 3.89 Å [1 more B at 3.46 Å]", "Ce5": "5 C at 2.55 to 2.91 Å, 4 B at 2.75 to 2.98 Å and 8 Ce at 3.44 to 3.90 Å [1 more C at 3.32 Å]", "B1, B3 and B5": "2 C at 1.47 to 1.50 Å (146 to 153° apart) and 5 Ce at 2.67 to 2.99 Å", "B2": "1 C at 1.48 Å, 1 B at 1.64 Å (C–B–B 144°) and 5 Ce at 2.73 to 2.93 Å", "B4": "1 C at 1.49 Å, 1 B at 1.64 Å (C–B–B 146°) and 6 Ce at 2.76 to 2.98 Å", "C1, C2 and C4": "2 B at 1.48 to 1.50 Å (146 to 151° apart) and 5 Ce at 2.62 to 3.00 Å", "C3 and C5": "1 B at 1.47 to 1.48 Å and 5 Ce at 2.48 to 2.76 Å"}, "lowest_mixture_of_other_formulas": [{"formula": "Ce2BC2", "space_group": "I4/mmm", "share_of_atoms": 0.556, "formation_energy_eV_per_atom": -0.509, "structure_is_from": "Alexandria"}, {"formula": "CeB2C", "space_group": "R-3m", "share_of_atoms": 0.444, "formation_energy_eV_per_atom": -0.599, "structure_is_from": "the Materials Project"}], "energy_above_that_mixture_meV_per_atom": 57}, "structure": {"cell": {"a": 8.43, "b": 8.422, "c": 12.114}, "sites": [["Ce", "4a", 0.0532, 0.0972, 0.1393], ["Ce", "4a", 0.059, 0.6992, 0.6348], ["Ce", "4a", 0.1601, 0.5926, 0.9052], ["Ce", "4a", 0.1573, 0.9895, 0.4156], ["Ce", "4a", 0.2451, 0.2895, 0.6692], ["B", "4a", 0.0239, 0.8925, 0.9582], ["B", "4a", 0.0605, 0.2947, 0.322], ["B", "4a", 0.1054, 0.9794, 0.7383], ["B", "4a", 0.1218, 0.3987, 0.2156], ["B", "4a", 0.1832, 0.303, 0.9926], ["C", "4a", 0.0255, 0.3024, 0.4419], ["C", "4a", 0.0575, 0.8868, 0.8374], ["C", "4a", 0.1439, 0.995, 0.6204], ["C", "4a", 0.1519, 0.3986, 0.0946], ["C", "4a", 0.2508, 0.3033, 0.8796]], "relaxed_in": "r²SCAN", "before_relaxation": {"source": "a calculated one from the Materials Project", "space_group": "P2_12_12_1", "cell": {"a": 8.309, "b": 8.331, "c": 12.139}, "sites": [["Ce", "4a", 0.0522, 0.0989, 0.1385], ["Ce", "4a", 0.0612, 0.6973, 0.6334], ["Ce", "4a", 0.1571, 0.5906, 0.9033], ["Ce", "4a", 0.1601, 0.9923, 0.4177], ["Ce", "4a", 0.2453, 0.2906, 0.6716], ["B", "4a", 0.0211, 0.8925, 0.9596], ["B", "4a", 0.0616, 0.2946, 0.3197], ["B", "4a", 0.1006, 0.9806, 0.7395], ["B", "4a", 0.1201, 0.4039, 0.2136], ["B", "4a", 0.1846, 0.3013, 0.9919], ["C", "4a", 0.0276, 0.3009, 0.4399], ["C", "4a", 0.0564, 0.8836, 0.8389], ["C", "4a", 0.1454, 0.9936, 0.6213], ["C", "4a", 0.1474, 0.4028, 0.0916], ["C", "4a", 0.2483, 0.3021, 0.8768]]}}, "notes_on_the_results": {"notes": ["Through its 4 to 6 C, each Ce shares a face with 0 to 1 Ce, edges with 4 to 6 Ce, and corners with 8 to 11 Ce (Ce–C–Ce 76 to 178°). That count leaves out B.", "Another structure of this formula, one built by analogy with a form of ThBC, in space group P4_122, lies 2 meV per atom above the crystal, which counts as a tie, and has nearly the same volume.", "The relaxed crystal is itself among the listed phases, one from the Materials Project, and the Materials Project or the COD lists a sample in its space group."]}, "run_times": {"relaxation_and_ground_state": ["The learned potential PET-MAD, first guess at the structure, which DFT may not use (60 atoms): 21 s on 4 vCPUs (AMD EPYC).", "r²SCAN single point, 98 runs: from 31 s (60 atoms, 36 k-points, light settings) to 12 min (60 atoms, 96 k-points, spin-polarised) on 16 vCPUs, summing to 4.2 h.", "r²SCAN relaxation, 4 runs (60 atoms, 75 k-points, spin-polarised): from 7.4 min to 21 min (both of those: 9 steps) on 16 vCPUs (AMD EPYC), summing to 56 min.", "r²SCAN single point, 2 runs (60 atoms, 36 k-points, spin-polarised, light settings): 25 to 32 min each on 16 vCPUs (AMD EPYC).", "r²SCAN single point with band energies (60 atoms, 100 k-points, bands at 100 k-points, spin-polarised): 11 min on 16 vCPUs (AMD EPYC).", "Together these used 100 vCPU-hours."]}}